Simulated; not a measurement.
{"material": "amorphous Sn₄₂Ga₃₅Zn₂₃ oxide", "family": "amorphous oxide semiconductors", "design": {"base": "Sn", "second": "Zn", "second_percent": 23, "third": "Ga", "third_percent": 35, "fourth": null, "fourth_percent": 0}, "nominal_atomic_percent": {"Ga": 13.49, "O": 61.46, "Sn": 16.18, "Zn": 8.86}, "method": "One cell of this glass, which learned potentials quenched from the melt and DFT then relaxed. One cell's values scatter about the glass's. Springs kept the hot anions from pairing. So fast a quench leaves more disorder than a real glass has, and the composition may really crystallise or unmix. VASP then calculated the cells in r²SCAN+rVV10 at one k-point, without spin. A cell counts as relaxed if no force is over 0.15 eV/Å. A learned potential proposes how the ions follow a strain or a field, and directions in which it slides are pinned. That can leave one cell's modulus a fifth too high. The moduli are Voigt's averages, an upper bound. Neighbours are counted within 1.32 times the cation's usual distance to its three nearest anions, and their means are over the cations. The mean bond length averages each kind of bond's median. The formation energy is from the elements' crystals and molecules, whose runs had their own cutoff and k-meshes, with no correction. The electrons' responses are plain r²SCAN's. ε∞ is from our DFT code, by perturbation theory on a 3×3×3 mesh, with the cells as VASP had relaxed them. The ions' part of κ is VASP's, with Born charges from a finite field at one k-point. The spectrum is VASP's, of independent electrons on a 3×3×3 mesh, with the empty bands raised by HSE06's shift. Tauc's line is fitted where α is 30,000 to 200,000 per cm, and no gap is given where it ends well below the cells' lowest transitions. The index is at 633 nm, from our DFT code's ε∞, with that spectrum's dispersion.", "check_against_measurements": {"summary": "Against measurements on dense films and bulk glasses of oxides and oxynitrides, this method's mean error, and its root-mean-square error in a change, were: density 1% low and 5% (45 cases); Young's modulus 18% low and 21% (29 cases); index 1% high and 3% (34 cases); dielectric constant κ 3% low and 37% (76 cases); Tauc gap 13% low and 23% (31 cases, and 1 with no value). Over amorphous materials of all sorts, they were 1% high and 2% for 50 bond lengths, and 1% high and 13% for 53 coordination numbers. No formation energy or thermal conductivity was compared. Those cases had ε∞ from VASP's finite field at one k-point, so the index and κ with our DFT code's ε∞ haven't been compared with measurements.", "properties": {"density": {"bar": "met", "least_change_taken_as_resolved": "12%"}, "Young's modulus": {"bar": "missed, with an error in a change of 21% (23% among films), against a bar of 11% and 64% for predicting no change", "least_change_taken_as_resolved": "26%"}, "refractive index": {"bar": "missed, with an error in a change of 4.1% among films, against a bar of 3.5% and 19% for predicting no change", "least_change_taken_as_resolved": "7%"}, "dielectric constant κ": {"bar": "missed, with an error in a change of 37% (45% among films), against a bar of 15% and 90% for predicting no change", "least_change_taken_as_resolved": "57%"}, "mean bond length": {"bar": "missed, with an error in a change of 2.7% among films, against a bar of 2% and 22% for predicting no change", "least_change_taken_as_resolved": "4%"}, "mean coordination number": {"bar": "missed, with an error in a change of 13% (15% among films), against a bar of 10% and 69% for predicting no change", "least_change_taken_as_resolved": "17%"}}}, "atoms_in_the_cell": {"Ga": 14, "O": 62, "Sn": 16, "Zn": 9}, "density_g_per_cm3": 5.961, "youngs_modulus_gpa": 122.638, "mean_coordination": 5.026, "mean_bond_length_angstrom": 1.985, "formation_energy_ev_per_atom": -1.821, "static_dielectric_constant": 12.995, "refractive_index": 2.044, "bulk_modulus_gpa": 113.098, "shear_modulus_gpa": 46.479, "electronic_dielectric_constant": 4.003, "hse06_gap_between_levels_at_gamma_ev": 2.691, "failures": [], "structure_from_the_learned_potential": {"cubic_cell_side_angstrom": 10.766, "positions_angstrom": {"Ga": [[7.704, 2.901, 3.183], [5.625, 3.964, 0.457], [2.356, 0.925, 7.493], [10.13, 9.108, 5.282], [7.408, 10.477, 0.713], [2.229, 1.25, 1.809], [9.601, 4.404, 0.953], [8.079, 9.799, 8.347], [7.108, 7.454, 5.666], [3.198, 3.617, 3.775], [9.847, 7.161, 7.65], [4.229, 1.025, 10.147], [5.115, 9.578, 7.964], [4.586, 5.644, 6.296]], "O": [[8.249, 5.613, 1.177], [4.348, 7.273, 3.335], [7.582, 1.485, 0.277], [1.225, 9.255, 5.509], [9.506, 5.427, 3.842], [6.951, 3.946, 9.928], [7.759, 5.786, 6.516], [2.999, 4.895, 6.941], [9.665, 7.649, 1.159], [1.605, 4.118, 4.563], [4.785, 2.311, 0.546], [7.149, 8.031, 1.74], [0.989, 7.225, 7.631], [1.748, 2.71, 0.742], [10.433, 5.334, 6.733], [9.919, 2.704, 5.367], [10.426, 1.066, 10.246], [5.575, 5.809, 1.061], [1.636, 4.356, 9.409], [3.472, 1.877, 3.143], [6.394, 6.767, 9.449], [9.022, 7.833, 6.04], [6.786, 9.477, 7.08], [0.497, 5.101, 1.384], [3.061, 0.105, 0.568], [3.071, 1.936, 8.912], [4.57, 4.604, 4.66], [0.663, 0.47, 2.356], [7.394, 3.606, 4.843], [8.843, 6.36, 9.031], [2.625, 6.796, 0.095], [7.087, 1.191, 3.463], [9.75, 3.566, 10.066], [3.086, 7.32, 5.967], [9.789, 8.516, 3.566], [4.154, 4.746, 10.103], [0.77, 9.18, 0.06], [6.963, 6.428, 3.946], [1.755, 8.6, 2.379], [4.558, 8.449, 0.763], [5.458, 4.338, 7.446], [8.434, 0.837, 8.176], [3.91, 8.258, 8.802], [3.738, 10.114, 6.811], [0.639, 1.94, 7.684], [5.434, 0.092, 9.213], [9.719, 9.0, 8.27], [8.066, 3.402, 7.62], [6.161, 3.658, 2.355], [5.848, 10.523, 1.683], [3.373, 4.702, 2.264], [6.73, 9.014, 4.394], [9.234, 3.036, 2.173], [1.261, 6.714, 4.319], [1.675, 10.212, 8.363], [9.136, 10.686, 5.572], [8.98, 10.426, 1.656], [5.565, 7.125, 6.569], [3.927, 9.779, 3.792], [2.617, 1.623, 5.825], [7.647, 9.239, 10.081], [5.721, 1.166, 5.872]], "Sn": [[8.205, 2.378, 9.439], [7.157, 5.194, 8.314], [1.491, 5.844, 6.125], [4.58, 6.812, 10.283], [7.183, 0.035, 5.133], [2.361, 8.659, 7.342], [2.61, 8.235, 4.166], [0.801, 2.576, 9.622], [2.623, 8.847, 0.567], [5.348, 5.515, 3.015], [2.3, 4.776, 0.517], [9.005, 4.481, 5.614], [10.616, 9.332, 1.881], [8.043, 7.309, 10.691], [5.49, 8.843, 2.684], [8.598, 6.948, 2.828]], "Zn": [[3.47, 3.86, 8.485], [0.599, 5.278, 3.256], [5.362, 1.552, 2.293], [9.84, 1.371, 1.413], [1.003, 2.514, 5.496], [9.654, 1.433, 6.8], [3.977, 0.49, 5.056], [6.3, 2.944, 6.336], [0.026, 10.159, 9.361]]}}, "structure_relaxed_by_dft": {"cubic_cell_side_angstrom": 10.747, "positions_angstrom": {"Ga": [[7.705, 2.894, 3.181], [5.626, 3.951, 0.46], [2.396, 0.903, 7.47], [10.123, 9.097, 5.277], [7.383, 10.46, 0.706], [2.233, 1.241, 1.807], [9.587, 4.41, 0.944], [8.065, 9.789, 8.329], [7.091, 7.471, 5.671], [3.192, 3.602, 3.797], [9.829, 7.136, 7.639], [4.242, 1.001, 10.127], [5.119, 9.509, 7.926], [4.562, 5.668, 6.297]], "O": [[8.215, 5.6, 1.188], [4.327, 7.252, 3.323], [7.554, 1.492, 0.269], [1.239, 9.249, 5.503], [9.475, 5.413, 3.853], [6.954, 3.935, 9.913], [7.726, 5.795, 6.512], [2.982, 4.885, 6.939], [9.657, 7.618, 1.158], [1.598, 4.122, 4.581], [4.765, 2.304, 0.543], [7.137, 8.026, 1.739], [0.992, 7.208, 7.616], [1.741, 2.701, 0.738], [10.402, 5.326, 6.732], [9.897, 2.708, 5.349], [10.376, 1.081, 10.2], [5.566, 5.808, 1.065], [1.641, 4.351, 9.385], [3.472, 1.86, 3.15], [6.382, 6.761, 9.437], [9.007, 7.817, 6.024], [6.793, 9.447, 7.036], [0.502, 5.103, 1.387], [3.051, 0.093, 0.555], [3.077, 1.926, 8.899], [4.566, 4.599, 4.67], [0.662, 0.456, 2.344], [7.359, 3.604, 4.838], [8.834, 6.34, 9.032], [2.614, 6.777, 0.101], [7.099, 1.174, 3.451], [9.754, 3.576, 10.035], [3.09, 7.298, 5.947], [9.77, 8.5, 3.561], [4.152, 4.736, 10.088], [0.752, 9.154, 0.048], [6.936, 6.426, 3.947], [1.759, 8.589, 2.366], [4.548, 8.432, 0.76], [5.44, 4.34, 7.448], [8.387, 0.849, 8.141], [3.89, 8.215, 8.781], [3.733, 10.091, 6.791], [0.648, 1.93, 7.648], [5.439, 0.043, 9.193], [9.707, 8.988, 8.232], [8.078, 3.421, 7.601], [6.15, 3.643, 2.354], [5.817, 10.512, 1.673], [3.364, 4.679, 2.271], [6.707, 9.003, 4.377], [9.228, 3.032, 2.159], [1.237, 6.714, 4.313], [1.677, 10.19, 8.357], [9.128, 10.673, 5.553], [8.965, 10.402, 1.64], [5.545, 7.157, 6.598], [3.916, 9.759, 3.776], [2.651, 1.659, 5.817], [7.644, 9.215, 10.058], [5.701, 1.162, 5.859]], "Sn": [[8.22, 2.379, 9.424], [7.146, 5.188, 8.311], [1.479, 5.826, 6.109], [4.571, 6.794, 10.273], [7.172, 0.038, 5.124], [2.358, 8.637, 7.33], [2.607, 8.215, 4.152], [0.817, 2.569, 9.592], [2.609, 8.824, 0.544], [5.337, 5.5, 3.015], [2.296, 4.764, 0.518], [8.967, 4.469, 5.627], [10.595, 9.304, 1.877], [8.03, 7.292, 10.682], [5.471, 8.827, 2.67], [8.58, 6.936, 2.837]], "Zn": [[3.487, 3.845, 8.465], [0.586, 5.249, 3.261], [5.361, 1.563, 2.291], [9.828, 1.368, 1.415], [1.004, 2.534, 5.557], [9.63, 1.428, 6.775], [3.967, 0.508, 5.006], [6.241, 2.952, 6.304], [0.016, 10.148, 9.338]]}}, "run_times": ["r²SCAN response to a field in our DFT code, 4 runs (101 to 104 atoms): 28 to 32 s each on one H100."]}